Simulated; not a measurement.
{"formula": "Pm2UO6", "space_group": "Immm", "property": "band gap", "method": {"name": "HSE06, without phonons or spin–orbit coupling, but for the values that name the coupling", "program": "our DFT code", "known_error": "In our three tests on gaps that end in an empty f level, HSE06 without spin–orbit coupling lay 0 to 1.1 eV above the measured optical gap."}, "notes": ["HSE06's band edges were sought on its k-mesh, at points where the ground state's bands lie at or near their edges, and where its own levels pointed to a narrower gap. So a place that symmetry doesn't fix is usually taken from those bands, and is only rough.", "Real 4f levels can lie within the gap, and absorb light below it.", "Coordinates of k are in the reciprocal axes of the conventional cell.", "The remaining notes are on the crystal's structure and ground state.", "Pm is calculated as trivalent, with its 4f electrons held in the core, so their moment and levels are left out. Its PAW file is pslibrary's, regenerated with an added f projector that was set by agreement with VASP.", "The ground state's values with spin–orbit coupling are our DFT code's without it, plus the changes that VASP finds in r²SCAN, since our DFT code can't add it with our PAW files that hold 4f electrons in the core."], "caution": "The crystal's structure or ground state is in some doubt; see the notes after the results.", "structure": {"cell": {"a": 3.892, "b": 5.464, "c": 11.303}, "sites": [["Pm", "4i", 0, 0, 0.3348], ["U", "2a", 0, 0, 0], ["O", "4h", 0, 0.2745, 0.5], ["O", "8l", 0, 0.2364, 0.1523]], "relaxed_in": "r²SCAN", "starting_structure": "a calculated one from the Alexandria database"}, "values": {"band_gap_eV": 3.12, "gap_type": "indirect", "valence_top_at": "near k = (0.39, 0, 0)", "conduction_bottom_at": "zone-boundary point k = (0.5, 0, 0.5)", "least_direct_gap_eV": 3.2, "least_direct_gap_at": "near k = (0.43, 0, 0.03)", "band_gap_with_spin_orbit_eV": 3.0, "least_direct_gap_with_spin_orbit_eV": 3.07}, "ground_state": {"method": "r²SCAN", "program": "our DFT code", "energy_above_hull_meV_per_atom": 0, "band_gap_eV": 1.92, "band_gap_with_spin_orbit_eV": 1.8, "magnetic_order_without_4f_moments": "none"}, "notes_on_the_results": {"notes": ["The gap with spin–orbit coupling is HSE06's, less the 0.12 eV that the coupling takes from the gap in VASP's r²SCAN on this structure. That is only an estimate, and may be too wide, since VASP's band edges weren't searched for. The least direct gap with it is estimated in the same way. The coupling can't be added in our DFT code, since our PAW files with 4f electrons in the core are only scalar-relativistic.", "The remaining notes are on the crystal's structure and ground state.", "The ground state's band edges weren't searched for again with spin–orbit coupling, so its gap with that may be too wide."]}, "run_times": {"this_property": ["Our DFT code, HSE06 single point with band energies (9 atoms, 72 k-points, bands at 7 k-points): 57 s on 16 vCPUs (AMD EPYC)."]}}